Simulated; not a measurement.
{"formula": "La6As5S", "space_group": "C2/m", "property": "electric field gradients and quadrupole couplings", "method": {"name": "r²SCAN+rVV10", "program": "dft", "known_error": "In our tests on 74 crystals, 83 quadrupole couplings of various elements lay typically 10% from the measured ones, and within 25% four times in five, though small ones can be far off."}, "notes": ["The gradients are for atoms at rest. Vzz is the tensor's principal value of largest size. A coupling is the size of eQVzz/h, for the isotope's tabulated quadrupole moment Q (Stone, IAEA, INDC(NDS)-0833, 2021). A site's number counts its element's sites in the structure's order."], "caution": "Some of these results are doubtful; see the notes after them.", "values": {"sites": {"La1": {"Vzz_1e21_V_per_m2": 4.54, "asymmetry": 0.03, "isotope": "139La", "quadrupole_coupling_size_MHz": 22.6, "highest_NQR_line_MHz": 4.85}, "La2": {"Vzz_1e21_V_per_m2": 4.62, "asymmetry": 0.01, "isotope": "139La", "quadrupole_coupling_size_MHz": 23.0, "highest_NQR_line_MHz": 4.93}, "As1": {"Vzz_1e21_V_per_m2": 1.06, "asymmetry": 0.52, "Vzz_axis": "at 45° to its shortest bond (to La)", "isotope": "75As", "quadrupole_coupling_size_MHz": 7.95, "highest_NQR_line_MHz": 4.15}, "As2": {"Vzz_1e21_V_per_m2": 0.64, "asymmetry": 0.45, "Vzz_axis": "at 28° to its shortest bond (to La)", "isotope": "75As", "quadrupole_coupling_size_MHz": 4.84, "highest_NQR_line_MHz": 2.5}, "As3": {"Vzz_1e21_V_per_m2": -0.67, "asymmetry": 0.08, "Vzz_axis": "at 55° to its shortest bond (to La)", "isotope": "75As", "quadrupole_coupling_size_MHz": 5.06, "highest_NQR_line_MHz": 2.53}, "S": {"Vzz_1e21_V_per_m2": 0.03}}}, "structure": {"cell": {"a": 7.501, "b": 12.998, "c": 7.501, "beta": 109.46}, "sites": [["La", "4i", 0.2504, 0, 0.7504], ["La", "8j", 0.2499, 0.3335, 0.7501], ["As", "2a", 0, 0, 0], ["As", "4g", 0, 0.3332, 0], ["As", "4h", 0, 0.1668, 0.5], ["S", "2d", 0, 0.5, 0.5]], "relaxed_in": "r²SCAN+rVV10", "starting_structure": "a calculated one from the Alexandria database"}, "ground_state": {"method": "r²SCAN+rVV10", "program": "dft", "energy_above_hull_meV_per_atom": 0, "magnetic_order": "none"}, "notes_on_the_results": {"notes": ["At As1, a coarser mesh of k-points changes the gradient by 8%.", "At As2, a coarser mesh of k-points changes the gradient by 9%.", "At As3, a coarser mesh of k-points changes the gradient by 10%.", "By Löwdin's projections, As1's p orbital along the axis of Vzz holds 1.32 electrons, and the two across it 1.32 each on average; As2's p orbital along the axis of Vzz holds 1.32 electrons, and the two across it 1.32 each on average; As3's p orbital along the axis of Vzz holds 1.32 electrons, and the two across it 1.32 each on average. These counts move charge from anions to cations, so they compare only between sites with like neighbours, and to about 0.03 electron. In our tests an imbalance of under 0.2 electron followed the gradient poorly.", "At La1, La2 and S, a coarser mesh of k-points may change the gradient by up to a quarter, or by 0.04 × 10²¹ V/m² where it is small.", "At S the asymmetry comes out as 0.23, and 33S's coupling and highest NQR line as 0.045 and 0.023 MHz. Only Vzz is given as a value, and it shows only that the gradient is near zero, since in a metal so small a one may be mostly the k-mesh's noise."]}, "run_times": {"this_property": ["r²SCAN+rVV10 single point with electric field gradients, 2 runs (12 atoms): 19 s (294 k-points) and 23 s (576 k-points) on 16 vCPUs (AMD EPYC).", "r²SCAN+rVV10 single point (12 atoms, 294 k-points): 29 s on 16 vCPUs (AMD EPYC).", "Together these used 19 vCPU-minutes."]}}